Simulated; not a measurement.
{"formula": "Na4Ni7(PO4)6", "space_group": "Cm", "property": "magnetic ordering temperature, exchange couplings and magnons", "method": {"name": "r²SCAN+U (U = 2.4 eV on Ni) fit to collinear orders' energies, with a classical Monte Carlo", "program": "The DFT code and UppASD 6.0.2", "known_error": "On oxides and fluorides with a U it was mostly too low, and came within a quarter of the measured ordering temperature for 7 of 9 in our first test but only 1 of 11 in a second, where it gave 0.1 to 2 times the measured one, and it was far too high for a ferromagnetic iodide."}, "notes": ["These values belong to the calculated collinear order, which may well not be the real one, and another order would have others.", "The couplings are from the energies of collinear orders, with the relaxed crystal held. 83 runs were made, in cells of up to 82 atoms. The k-meshes have 12 to 24 points.", "The model leaves out anisotropy, which can hold a collinear order against a small gain.", "The Curie–Weiss temperature is much rougher than an ordering temperature, and can have the wrong sign where couplings compete.", "A coupling's neighbours are the number of such pairs that an atom of its first site has, on average.", "With the same couplings, quantum spins S would have mean-field and Curie–Weiss temperatures (S + 1)/S times as large as these classical ones.", "With a U the couplings and magnons may still be too strong. Classical spins order too low, which can hide that in the temperature.", "An element's sites are numbered as they come in the structure.", "The remaining notes are on the crystal's structure and ground state.", "In our tests on oxides of divalent Mn or Ni, the gap in r²SCAN with a U was mostly too narrow, by up to 1.8 eV.", "r²SCAN+U can choose the wrong magnetic order, or give one to a crystal that really has none."], "caution": "Some of these results are doubtful; see the notes after them.", "structure": {"cell": {"a": 10.624, "b": 13.968, "c": 6.443, "beta": 104.84}, "sites": [["Na", "2a", 0, 0, 0], ["Na", "2a", 0.3472, 0, 0.0617], ["Na", "4b", 0.1604, 0.3747, -0.0024], ["Ni", "2a", 0.2733, 0, 0.5393], ["Ni", "4b", 0.1034, 0.188, 0.7202], ["Ni", "4b", 0.2728, 0.3752, 0.5374], ["Ni", "4b", 0.4435, 0.194, 0.357], ["P", "2a", 0.5821, 0, 0.5739], ["P", "2a", 0.9605, 0, 0.4966], ["P", "4b", 0.1799, 0.1887, 0.2587], ["P", "4b", 0.3663, 0.1922, 0.8217], ["O", "2a", 0.0698, 0, 0.3873], ["O", "2a", 0.4744, 0, 0.6875], ["O", "2a", 0.7186, 0, 0.7384], ["O", "2a", 0.8211, 0, 0.3436], ["O", "4b", 0.0815, 0.41, 0.4312], ["O", "4b", 0.0851, 0.2029, 0.4005], ["O", "4b", 0.1048, 0.1696, 0.0294], ["O", "4b", 0.2691, 0.1072, 0.7514], ["O", "4b", 0.2695, 0.2804, 0.2884], ["O", "4b", 0.2732, 0.2813, 0.79], ["O", "4b", 0.2813, 0.1063, 0.3286], ["O", "4b", 0.4438, 0.1698, 0.0492], ["O", "4b", 0.4631, 0.2065, 0.6823], ["O", "4b", 0.463, 0.4116, 0.6464]], "relaxed_in": "r²SCAN+U (U = 2.4 eV on Ni)", "starting_structure": "a measured one from the Crystallography Open Database"}, "values": {"neel_temperature_K": null, "mean_field_temperature_K": null, "curie_weiss_temperature_K": -3.3, "model_keeps_the_order": false, "magnon_bandwidth_meV": null, "mean_spins_with_what_they_induce_μB": {"Ni1": 2.0, "Ni2": 2.0, "Ni3": 2.0, "Ni4": 2.0}, "chief_couplings": [{"pair": "Ni2–Ni4", "distance_Å": 3.01, "neighbours": 1, "spins": "parallel", "J_meV": 1.77}, {"pair": "Ni2–Ni4", "distance_Å": 4.72, "neighbours": 1, "spins": "opposed", "J_meV": -0.57}, {"pair": "Ni2–Ni4", "distance_Å": 4.78, "neighbours": 1, "spins": "parallel", "J_meV": -0.16}, {"pair": "Ni2–Ni4", "distance_Å": 5.1, "neighbours": 1, "spins": "opposed", "J_meV": 0.1}, {"pair": "Ni2–Ni4", "distance_Å": 7.17, "neighbours": 1, "spins": "parallel", "J_meV": 0.01}, {"pair": "Ni3–Ni4", "distance_Å": 3.48, "neighbours": 1, "spins": "parallel", "J_meV": 0.92}, {"pair": "Ni3–Ni4", "distance_Å": 3.53, "neighbours": 1, "spins": "parallel", "J_meV": 1.23}, {"pair": "Ni3–Ni4", "distance_Å": 5.6, "neighbours": 1, "spins": "parallel", "J_meV": 0.16}, {"pair": "Ni3–Ni4", "distance_Å": 5.72, "neighbours": 1, "spins": "opposed", "J_meV": 0.05}, {"pair": "Ni3–Ni4", "distance_Å": 7.11, "neighbours": 1, "spins": "opposed", "J_meV": -0.01}, {"pair": "Ni3–Ni3", "distance_Å": 3.49, "neighbours": 1, "spins": "parallel", "J_meV": -1.81}, {"pair": "Ni3–Ni3", "distance_Å": 6.36, "neighbours": 2, "spins": "parallel", "J_meV": 0.0}, {"pair": "Ni3–Ni3", "distance_Å": 6.44, "neighbours": 2, "spins": "opposed", "J_meV": -0.02}, {"pair": "Ni2–Ni3", "distance_Å": 3.52, "neighbours": 1, "spins": "parallel", "J_meV": 1.11}, {"pair": "Ni2–Ni3", "distance_Å": 3.54, "neighbours": 1, "spins": "parallel", "J_meV": 0.76}, {"pair": "Ni2–Ni3", "distance_Å": 5.54, "neighbours": 1, "spins": "parallel", "J_meV": 0.19}, {"pair": "Ni2–Ni3", "distance_Å": 5.74, "neighbours": 1, "spins": "opposed", "J_meV": 0.09}, {"pair": "Ni2–Ni3", "distance_Å": 7.09, "neighbours": 1, "spins": "opposed", "J_meV": -0.01}, {"pair": "Ni1–Ni2", "distance_Å": 3.55, "neighbours": 2, "spins": "opposed", "J_meV": 0.08}, {"pair": "Ni1–Ni2", "distance_Å": 5.53, "neighbours": 2, "spins": "opposed", "J_meV": 0.07}, {"pair": "Ni1–Ni2", "distance_Å": 5.76, "neighbours": 2, "spins": "parallel", "J_meV": 0.09}, {"pair": "Ni1–Ni4", "distance_Å": 3.62, "neighbours": 2, "spins": "opposed", "J_meV": -0.79}, {"pair": "Ni1–Ni4", "distance_Å": 5.46, "neighbours": 2, "spins": "opposed", "J_meV": 0.05}, {"pair": "Ni1–Ni4", "distance_Å": 5.79, "neighbours": 2, "spins": "parallel", "J_meV": 0.09}, {"pair": "Ni1–Ni3", "distance_Å": 5.24, "neighbours": 2, "spins": "opposed", "J_meV": -1.13}, {"pair": "Ni1–Ni3", "distance_Å": 5.59, "neighbours": 2, "spins": "opposed", "J_meV": -0.51}, {"pair": "Ni1–Ni3", "distance_Å": 5.59, "neighbours": 2, "spins": "opposed", "J_meV": -0.49}, {"pair": "Ni2–Ni2", "distance_Å": 5.25, "neighbours": 1, "spins": "parallel", "J_meV": -0.68}, {"pair": "Ni2–Ni2", "distance_Å": 5.59, "neighbours": 2, "spins": "parallel", "J_meV": -0.51}, {"pair": "Ni2–Ni2", "distance_Å": 6.44, "neighbours": 2, "spins": "opposed", "J_meV": -1.08}, {"pair": "Ni2–Ni2", "distance_Å": 7.43, "neighbours": 2, "spins": "opposed", "J_meV": -0.01}, {"pair": "Ni4–Ni4", "distance_Å": 5.42, "neighbours": 1, "spins": "parallel", "J_meV": -0.73}, {"pair": "Ni4–Ni4", "distance_Å": 5.54, "neighbours": 2, "spins": "parallel", "J_meV": -0.4}, {"pair": "Ni4–Ni4", "distance_Å": 6.44, "neighbours": 2, "spins": "opposed", "J_meV": -0.91}, {"pair": "Ni4–Ni4", "distance_Å": 7.39, "neighbours": 2, "spins": "opposed", "J_meV": -0.01}]}, "ground_state": {"method": "r²SCAN+U", "program": "dft", "energy_above_hull_meV_per_atom": 2, "magnetic_order": "antiferromagnetic"}, "notes_on_the_results": {"notes": ["They are fitted to E = −Σ J e·e over pairs of unit vectors, so a positive J favours parallel spins. There are 44 couplings, out to 7.4 Å, which take in those of longer bonds. Of the couplings, 9 are too small to tell from none, and taken as none. The fit misses the energies by 0.00 meV per spin, where those energies span 5.2 meV per spin.", "All of one atom's couplings add up to: Ni1 +5.79, Ni2 +4.48, Ni3 +4.60, Ni4 +5.49 meV. In such a sum each counts as positive where it favours this order. In the model, parallel spins lie 2.9 meV per spin above this order, with the structure held.", "Cooled in UppASD, the model ends in a spiral or canted state, 0.19 meV per spin below this order. That gain is 7.0% of the cooled state's energy. In that state the Ni3–Ni3 pairs at 3.49 Å that are parallel in this order have a mean cosine of −0.64, and the Ni2–Ni2 pairs at 5.25 Å that are parallel in this order have a mean cosine of −0.74.", "In a classical Monte Carlo (UppASD) the cooled state orders at 9.8 K, against 22 K in mean field. Since that state isn't the collinear order that was calculated, neither of its temperatures is given as a value."]}, "run_times": {"this_property": ["r²SCAN+U single point, 83 runs (spin-polarised): from 15 s (41 atoms, 24 k-points) to 76 s (82 atoms, 12 k-points) on 16 vCPUs, summing to 56 min.", "UppASD, classical Heisenberg Monte Carlo temperature scan with the model's ground state (14 spins and 134 couplings per cell, supercells of some thousands of spins): 26 s on 16 vCPUs (AMD EPYC).", "Together these used 15 vCPU-hours."]}}